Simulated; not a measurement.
{"formula": "Sr2GdNbO6", "space_group": "P2_1/c", "property": "refractive index and optical absorption", "method": {"name": "r²SCAN by independent particles, moved to HSE06's gap, without excitons, local fields, phonons or spin–orbit coupling", "program": "dft", "known_error": "We have no test on magnets, and in our tests on 54 other crystals with direct gaps over 1.2 eV, it missed the refractive index measured below the gap by 3% on average."}, "notes": ["In a magnet one shift for all transitions is crude, and those within an ion's own shell, which colour many such crystals, are missing. r²SCAN misplaces the f levels of Gd, so the transitions from or to them are unreliable.", "The onsets share the error of HSE06's gap. In our tests on 35 oxides of early transition metals to which it gave over 4 eV, HSE06's gap was always wider than the measured one, mostly an edge of absorption, by 1.0 eV on average.", "The remaining notes are on the crystal's structure and ground state.", "In a wide-gap oxide of Ti, V, Nb, Ta, Mo or W, the gap in r²SCAN is typically 0 to 15% below the measured edge of absorption, by our tests.", "r²SCAN can choose the wrong magnetic order, or give one to a crystal that really has none."], "caution": "The crystal's structure or ground state is in some doubt; see the notes after the results.", "structure": {"cell": {"a": 5.83, "b": 5.935, "c": 10.116, "beta": 124.95}, "sites": [["Sr", "4e", 0.2592, 0.0407, 0.7494], ["Gd", "2a", 0, 0, 0], ["Nb", "2d", 0.5, 0, 0.5], ["O", "4e", 0.1809, 0.0283, 0.2678], ["O", "4e", 0.2696, 0.6927, 0.0438], ["O", "4e", 0.3593, 0.2255, 0.0488]], "relaxed_in": "r²SCAN", "starting_structure": "a calculated one from the Open Quantum Materials Database"}, "values": {"refractive_index_at_long_wavelengths": 2.02, "electronic_permittivity": 4.07, "refractive_index_at_589_nm": 2.06, "refractive_index_at_589_nm_by_polarisation": {"nearly perpendicular to the ab plane": 2.06, "along b": 2.06, "at 8° from a": 2.07}, "birefringence_at_long_wavelengths": 0.01, "birefringence_at_589_nm": 0.011, "abbe_number": 32, "onset_of_direct_absorption_at_1_per_μm_eV": 4.91, "onset_above_band_gap_eV": 0.19, "onset_of_direct_absorption_at_10_per_μm_eV": 5.34, "direct_absorption_at_589_nm_per_μm": 0, "efficiency_of_an_ideal_solar_cell_0.5_μm_thick_by_direct_absorption_percent": 0.0}, "ground_state": {"method": "r²SCAN", "program": "dft", "energy_above_hull_meV_per_atom": 0, "magnetic_order": "ferromagnetic", "kind_of_order_is_decided_in_this_method": false}, "notes_on_the_results": {"notes": ["Every transition is moved up by 1.18 eV, which makes the least direct gap 4.75 eV, as in HSE06. The band gap in HSE06 is 4.72 eV, and without phonons nothing is absorbed between the two.", "The transition across r²SCAN's least direct gap, at Γ, is weak: its Kane energy 2|p|²/m is 0.55 eV, as a mean over polarisations. That is summed over the 2 transitions within about 0.03 eV of the lowest. The first transition at that point whose mean Kane energy is 1 eV or more lies 0.14 eV higher.", "The polarisations' onsets lie close together: their spread, from where one reaches 1 per μm to where all do, is 0.07 eV.", "Up to 12 eV, the mean ε₂, smoothed, has peaks of 6.5 at 6.3 eV and 5.0 at 9.6 eV.", "The remaining notes are on the crystal's structure and ground state.", "Learned potentials relaxed some other structures of this formula and put them higher, and DFT didn't calculate them, so one may still be lower.", "The magnetic order is undecided, since the lowest states are too close to rank with confidence.", "The gap depends on the order: in r²SCAN and on the same k-points, another state, with opposed spins and no net moment, has a gap that is 0.17 eV wider."]}, "run_times": {"this_property": ["HSE06 single point with band energies (20 atoms, 24 k-points, bands at 6 k-points, spin-polarised): 56 s on 16 vCPUs (AMD EPYC).", "r²SCAN single point with independent-particle optics, 2 runs (20 atoms, 160 k-points, spin-polarised): 70 s (1 k-point for the optics, 90 empty bands) and 16 min (116 empty bands) on 16 vCPUs (AMD EPYC).", "Together these used 4.7 vCPU-hours."]}}